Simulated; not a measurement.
{"formula": "Na5LaMo4O16", "space_group": "I4_1/a", "property": "relaxed structure and formation energy", "method": {"name": "r²SCAN", "program": "dft", "known_error": "On oxides and halides in our tests, it missed measured formation enthalpies by 0.07 eV per atom and volumes by 1% on average. Its competing phases and elements may have used any of our builds. Put on one zero, their energies agreed within 0.13 meV per atom in nine of ten, but about one magnetic run in fifty ended in another state."}, "notes": ["A learned potential took the relaxation's first steps, and DFT finished it. No distortion of lower symmetry was looked for, except any that an order of spins or orbitals brings, so the crystal may be unstable against one.", "The hull is built from a list of measured and predicted phases of these elements, in the same method. Most of those were relaxed by a learned potential and then loosely by DFT, which in a few left the potential's cell as it was.", "In our tests the cohesive energies of 22 transition metals missed by 0.4 eV per atom on average, and a compound carries its elements' errors in proportion.", "A label such as Na1 counts that element's sites, in the structure's order.", "The formation energy is relative to bcc Na, double hcp La, bcc Mo and O₂ molecules.", "Our list of phases has no other structure of this formula, so none was compared.", "In a wide-gap oxide of Ti, V, Nb, Ta, Mo or W, the gap in r²SCAN is typically 0 to 15% below the measured edge of absorption, by our tests."], "values": {"formation_energy_eV_per_atom": -2.415, "energy_above_hull_meV_per_atom": 6, "cohesive_energy_eV_per_atom": 5.39, "band_gap_eV": 4.47, "gap_is_direct": true, "least_direct_gap_eV": 4.47, "density_g_per_cm3": 3.85, "volume_Å3_per_atom": 14.83, "magnetic_order": "none", "dimensions_of_bonding": 3, "is_polar": false, "nearest_neighbours_Å": {"Mo–O": 1.75, "Na–O": 2.29, "La–O": 2.49}, "neighbours": {"Na1": "4 O at 2.44 Å [NaO₄ tetrahedron, angles 92 to 119°]", "Na2": "6 O at 2.29 to 2.60 Å", "La": "8 O (4 at 2.49 and 4 at 2.50 Å) [LaO₈ triangular dodecahedron]", "Mo": "4 O at 1.75 to 1.80 Å [MoO₄ tetrahedron, angles 106 to 113°]", "O1": "1 Mo at 1.77 Å and 3 Na (1 at 2.42, 1 at 2.44 and 1 at 2.60 Å)", "O2 and O3": "1 Mo at 1.78 to 1.80 Å, 1 Na at 2.35 to 2.41 Å and 1 La at 2.49 to 2.50 Å", "O4": "1 Mo at 1.75 Å and 2 Na at 2.29 and 2.45 Å"}, "shortest_distances_of_other_pairs_Å": {"Na–Mo": 3.51, "Na–Na": 3.62, "Na–La": 3.71, "La–Mo": 3.89, "Mo–Mo": 3.98}, "lowest_mixture_of_other_formulas": [{"formula": "Na2MoO4", "space_group": "Fd-3m", "share_of_atoms": 0.538, "formation_energy_eV_per_atom": -2.239, "structure_is_from": "the Materials Project"}, {"formula": "NaLaMo2O8", "space_group": "I-4", "share_of_atoms": 0.462, "formation_energy_eV_per_atom": -2.632, "structure_is_by_analogy": true}], "energy_above_that_mixture_meV_per_atom": 6}, "structure": {"origin_choice": 2, "cell": {"a": 11.581, "c": 11.5}, "sites": [["Na", "4a", 0, 0.25, 0.125], ["Na", "16f", 0.1237, 0.0456, 0.84], ["La", "4b", 0, 0.25, 0.625], ["Mo", "16f", 0.0972, 0.0707, 0.3564], ["O", "16f", 0.0274, 0.3986, 0.2732], ["O", "16f", 0.0601, 0.3665, 0.7976], ["O", "16f", 0.0875, 0.4372, 0.5646], ["O", "16f", 0.1797, 0.4661, 0.987]], "relaxed_in": "r²SCAN", "before_relaxation": {"source": "a calculated one from the Materials Project", "space_group": "I4_1/a", "origin_choice": 2, "cell": {"a": 11.768, "c": 11.714}, "sites": [["Na", "4a", 0, 0.25, 0.125], ["Na", "16f", 0.1235, 0.0456, 0.8397], ["La", "4b", 0, 0.25, 0.625], ["Mo", "16f", 0.097, 0.0711, 0.3559], ["O", "16f", 0.0264, 0.3987, 0.2708], ["O", "16f", 0.0603, 0.3633, 0.7967], ["O", "16f", 0.0873, 0.4362, 0.5672], ["O", "16f", 0.1769, 0.4675, 0.9854]]}}, "notes_on_the_results": {"notes": ["Through its 4 O, Na1 shares corners with 8 Na (Na–O–Na 100 to 117°) and 4 Mo. Through its 6 O, Na2 shares edges with 2 Na and 1 La, and corners with 2 Na (Na–O–Na 100 to 117°) and 6 Mo. Through its 8 O, La shares edges with 4 Na, and corners with 8 Mo. Through its 4 O, Mo shares corners with 7 Na and 2 La.", "The relaxed crystal is itself among the listed phases, one from the Materials Project, and the Materials Project or the COD lists a sample in its space group.", "No moments survive from a start with parallel spins.", "The band gap is direct, at Γ."]}, "run_times": {"relaxation_and_ground_state": ["The learned potential PET-MAD, first guess at the structure, which DFT may not use (52 atoms): 13 s on 4 vCPUs (AMD EPYC).", "r²SCAN single point, 2 runs (52 atoms): 10 s (4×4×4 k-mesh) and 19 s (16 k-points, spin-polarised) on 16 vCPUs (AMD EPYC).", "r²SCAN relaxation (52 atoms, 16 k-points, 5 steps): 33 s on 16 vCPUs (AMD EPYC).", "r²SCAN single point with band energies, 2 runs (52 atoms, 16 k-points): 10 s (bands at 3 k-points) and 21 s (bands at 14 k-points) on 16 vCPUs (AMD EPYC).", "Together these used 26 vCPU-minutes."]}}